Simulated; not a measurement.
{"formula": "Sn3B3O7F", "space_group": "Pna2_1", "property": "band gap under pressure", "method": {"name": "r²SCAN, from cells of slightly less and more volume with the shape and atoms relaxed, at 0 K", "program": "dft", "known_error": "In our tests of r²SCAN on nine mostly stiff crystals without moments, the gap's dE/d ln V was on average 1.0 eV from the measured one and its dE/dP 7 meV per GPa, though a soft crystal's error per GPa can be many times that."}, "notes": ["The slopes leave out spin–orbit coupling, which can change them.", "The remaining notes are on the crystal's structure and ground state.", "The gap in r²SCAN is typically 20 to 30% too narrow, by our tests."], "structure": {"cell": {"a": 9.305, "b": 7.734, "c": 12.263}, "sites": [["Sn", "4a", 0.0161, 0.1741, 0.0193], ["Sn", "4a", -0.0155, 0.3715, 0.5], ["Sn", "4a", 0.2212, 0.3985, 0.2487], ["B", "4a", 0.17, 0.4239, 0.8203], ["B", "4a", 0.2215, 0.7667, 0.1723], ["B", "4a", 0.2065, 0.5718, 0.6402], ["O", "4a", 0.0755, 0.5901, 0.5752], ["O", "4a", 0.1206, 0.4208, 0.924], ["O", "4a", 0.1646, 0.6133, 0.1369], ["O", "4a", 0.1691, 0.5701, 0.7581], ["O", "4a", 0.1961, 0.2182, 0.1215], ["O", "4a", 0.2236, 0.9084, 0.1074], ["O", "4a", 0.221, 0.2695, 0.7763], ["F", "4a", 0.0743, 0.9268, 0.684]], "relaxed_in": "r²SCAN", "starting_structure": "a calculated one from the Open Quantum Materials Database"}, "values": {"gap_slope_with_pressure_meV_per_GPa": -192, "gap_slope_with_log_volume_eV": 5.01, "least_direct_gap_slope_with_log_volume_eV": 5.09, "hydrostatic_bulk_modulus_GPa": 26.1}, "ground_state": {"method": "r²SCAN", "program": "dft", "energy_above_hull_meV_per_atom": 0, "band_gap_eV": 3.45, "band_gap_with_spin_orbit_eV": 3.43, "magnetic_order": "none"}, "notes_on_the_results": {"notes": ["With 2% less and more volume (steps of 0.02 in ln V), and the shape and atoms relaxed, the pressure changes by +0.54 and −0.51 GPa, which is a bulk modulus of 26.1 GPa. Each 1% of volume changes a by 0.30%, b by 0.25% and c by 0.45%.", "The r²SCAN gap changes by −104 meV when squeezed and by +96 meV when stretched, so dE/d ln V is 5.01 eV and dE/dP is −191.6 meV per GPa.", "The least direct gap changes by −106 meV when squeezed and by +98 meV when stretched, so its dE/d ln V is 5.09 eV and its dE/dP is −194.9 meV per GPa."]}, "run_times": {"this_property": ["r²SCAN relaxation in a fixed cell, 6 runs (56 atoms, 54 k-points): from 56 s (4 steps) to 4.0 min (7 steps) on 16 vCPUs, summing to 15 min.", "r²SCAN single point with band energies, 3 runs (56 atoms, 12 k-points): from 35 s (bands at 20 k-points) to 45 s (bands at 21 k-points) on 16 vCPUs (Intel Xeon), summing to 2.0 min.", "Together these used 4.6 vCPU-hours."]}}